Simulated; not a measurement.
{"formula": "Rb3YSc2Se6", "space_group": "C2/m", "property": "band gap", "method": {"name": "HSE06, without phonons or spin–orbit coupling, but for the values that name the coupling", "program": "dft", "known_error": "In our tests on 150 semiconductors to which it gave 1 to 4 eV, HSE06 missed the measured gap by 0.3 eV on average, and was up to about 1 eV too narrow in ionic ones."}, "notes": ["HSE06's band edges were sought on its k-mesh, at points where the ground state's bands lie at or near their edges, and where its own levels pointed to a narrower gap. So a place that symmetry doesn't fix is usually taken from those bands, and is only rough.", "The change that spin–orbit coupling makes to the gap is from HSE06 made self-consistent with it.", "In our tests on 16 gaps under 4 eV, HSE06 with the coupling was 0.2 eV narrower than measured on average, and it can be 1 eV narrower in an ionic crystal.", "Coordinates of k are in the reciprocal axes of the conventional cell."], "structure": {"cell": {"a": 7.042, "b": 12.2, "c": 8.206, "beta": 106.64}, "sites": [["Rb", "2a", 0, 0, 0], ["Rb", "4g", 0, 0.3366, 0], ["Y", "2d", 0, 0.5, 0.5], ["Sc", "4h", 0, 0.167, 0.5], ["Se", "4i", 0.218, 0, 0.6901], ["Se", "8j", 0.2366, 0.3273, 0.6915]], "relaxed_in": "r²SCAN+rVV10", "starting_structure": "a calculated one from the Alexandria database"}, "values": {"band_gap_eV": 2.44, "gap_type": "indirect", "valence_top_at": "Γ", "conduction_bottom_at": "zone-boundary point k = (0, 1, 0)", "least_direct_gap_eV": 3.07, "least_direct_gap_at": "near k = (0, 0.85, 0)", "band_gap_with_spin_orbit_eV": 2.29, "least_direct_gap_with_spin_orbit_eV": 3.04}, "ground_state": {"method": "r²SCAN+rVV10", "program": "dft", "energy_above_hull_meV_per_atom": 6, "band_gap_eV": 1.88, "magnetic_order": "none"}, "run_times": {"this_property": ["HSE06 single point with band energies, 2 runs (12 atoms, bands at 6 k-points): 28 s (18 k-points) and 29 s (30 k-points) on 16 vCPUs (Intel Xeon).", "r²SCAN+SOC single point with band energies (12 atoms, 3×3×3 k-mesh, with a search for the band edges over many further k-points): 8 s on 16 vCPUs (AMD EPYC).", "HSE06+SOC single point with band energies (12 atoms, 18 k-points, bands at 2 k-points): 1.7 min on 32 vCPUs (Intel Xeon).", "r²SCAN single point, 2 runs (12 atoms): 15 s (30 k-points) and 30 s (108 k-points) on 4 vCPUs (Intel Xeon).", "r²SCAN single point with band energies, 3 runs (12 atoms, 30 k-points): from 13 s (bands at 52 k-points) to 23 s (bands at 68 k-points) on 16 vCPUs (Intel Xeon), summing to 52 s.", "Together these used 89 vCPU-minutes."]}}